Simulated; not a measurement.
{"formula": "TlH5P2O8", "space_group": "C2/c", "property": "elastic stiffness", "method": {"name": "r²SCAN, from the stresses under small strains with the atoms relaxed, at 0 K", "program": "dft", "known_error": "In our tests of r²SCAN on semiconductors and insulators without moments, the bulk modulus was typically 6% from the measured one (167 crystals), and the shear modulus 4%, mostly too high (57)."}, "notes": ["The values leave out spin–orbit coupling.", "The remaining notes are on the crystal's structure and ground state.", "The gap in r²SCAN is typically 20 to 30% too narrow, by our tests.", "With spin–orbit coupling a gap in r²SCAN is usually too narrow, so it needn't be nearer the real one than the gap without."], "caution": "Some of these results are doubtful; see the notes after them.", "structure": {"cell": {"a": 10.198, "b": 7.78, "c": 9.594, "beta": 102.09}, "sites": [["Tl", "4a", 0, 0, 0], ["H", "4e", 0, 0.3015, 0.25], ["H", "8f", 0.1598, 0.4578, 0.4806], ["H", "8f", 0.1812, 0.268, 0.8228], ["P", "8f", 0.1831, 0.4434, 0.1965], ["O", "8f", 0.0801, 0.2979, 0.1752], ["O", "8f", 0.1516, 0.4164, 0.5773], ["O", "8f", 0.1787, 0.1371, 0.8173], ["O", "8f", 0.1922, 0.4631, 0.8364]], "relaxed_in": "r²SCAN", "starting_structure": "a measured one from the Crystallography Open Database"}, "values": {"bulk_modulus_GPa": null, "shear_modulus_GPa": null, "young_modulus_GPa": null, "poisson_ratio": null, "elastically_stable": null, "elastic_constants_GPa": null, "density_g_per_cm3": 3.56}, "ground_state": {"method": "r²SCAN", "program": "dft", "energy_above_hull_meV_per_atom": 0, "magnetic_order": "none"}, "notes_on_the_results": {"notes": ["A strain of about 1% moves atoms by up to 0.15 Å, too far for the stresses to be taken as linear in it, so there are no reliable elastic constants. The crystal is very soft along that motion, or unstable. Atoms of the site H1, counting that element's sites in the structure's order, move furthest, one of them roughly along [10−1], under the strain ε₅ = −1.5%, ε₆ = +1.5% (x along a and y in the plane of a and b).", "A linear fit to the stresses all the same gives, in GPa, C₁₁ = 34.8, C₁₂ = 10.0, C₁₃ = 18.7, C₂₂ = 38.5, C₂₃ = 3.1, C₃₃ = 66.3, C₄₄ = 2.0, C₅₅ = 12.6, C₆₆ = 0.6, C₁₅ = −5.8, C₂₅ = 3.8, C₃₅ = −10.9, C₄₆ = −7.1 (atoms relaxed under strains of about 1%, x along a and y in the plane of a and b). By those the crystal would be mechanically unstable. These numbers may be far off, and don't count as results."]}, "run_times": {"this_property": ["r²SCAN relaxation in a fixed cell for the elastic constants, 8 runs (32 atoms, 48 k-points): from 17 s (5 steps) to 43 s (11 steps) on 16 vCPUs (AMD EPYC), summing to 4.0 min."]}}